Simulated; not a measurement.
{"formula": "Sb2S6O21", "space_group": "P-1", "property": "point defect", "of": {"defect": "Zr on Sb's site", "site": ["Sb", "2i", 0.2356, 0.0819, 0.7436]}, "method": {"name": "r²SCAN+rVV10 supercell at one k-point, searched from several starting structures in PBEsol, corrected for its size, and set against HSE06's band edges", "program": "VASP 6.6.1, with our DFT code for the band edges and the permittivity, and pydefect 0.10.1 for the correction", "known_error": "Twenty donors' levels were 0.15 eV from measured ones on average, but the seven deeper than 0.1 eV were 0.4 off and the worst 1.4; formation energies were 0.5 eV off for Schottky and Frenkel pairs, nearly all in halides, and a like calculation of neutral oxygen vacancies was 0.8 eV off."}, "notes": ["Charges from +1 to −3 were calculated, in a supercell of 116 atoms whose images lie 11.1 Å apart. There, at one mean-value k-point, away from Γ, VASP relaxed 20 defect structures with PBEsol, and then, with r²SCAN+rVV10, the best at each charge that the defect held. A relaxation stops, often at its first step in the second functional, once it is predicted to gain under 4 meV more in the first or 8 meV in the second, and that gain is counted. One that runs out of steps may have up to 50 meV left. The size correction (after Kumagai and Oba) uses a static permittivity of 7 to 22 by axis. Of two sites it is on the one that is lowest at a charge of +1, by 0.15 eV in PBEsol. Its other charges were started only there, and on another site its levels may differ.", "Each charge's spin was chosen at a k-point that splits degenerate levels, and in PBEsol unless another came close there, so a higher one may be the true one. Only the nearest neighbours are listed, so longer bonds may be left out.", "The remaining notes are on the crystal's structure and ground state.", "The gap in r²SCAN+rVV10 is typically 20 to 30% too narrow, by our tests.", "With spin–orbit coupling a gap in r²SCAN+rVV10 is usually too narrow, so it needn't be nearer the real one than the gap without."], "caution": "Some of these results are doubtful; see the notes after them.", "structure": {"cell": {"a": 6.625, "b": 9.602, "c": 12.172, "alpha": 87.78, "beta": 83.79, "gamma": 83.77}, "sites": [["Sb", "2i", 0.211, 0.4079, 0.2856], ["Sb", "2i", 0.2356, 0.0819, 0.7436], ["S", "2i", 0.0878, 0.3231, 0.9243], ["S", "2i", 0.1097, 0.7005, 0.4563], ["S", "2i", 0.2863, 0.0247, 0.2078], ["S", "2i", 0.3464, 0.4357, 0.7556], ["S", "2i", 0.4301, 0.8091, 0.9096], ["S", "2i", 0.4722, 0.7721, 0.5469], ["O", "2i", 0.0026, 0.2937, 0.4357], ["O", "2i", 0.0548, 0.3405, 0.0404], ["O", "2i", 0.0667, 0.6255, 0.1454], ["O", "2i", 0.0818, 0.8239, 0.3876], ["O", "2i", 0.0891, 0.5694, 0.4009], ["O", "2i", 0.1129, 0.9655, 0.176], ["O", "2i", 0.1753, 0.1752, 0.8983], ["O", "2i", 0.2331, 0.5619, 0.7216], ["O", "2i", 0.2485, 0.1334, 0.2879], ["O", "2i", 0.272, 0.8993, 0.8556], ["O", "2i", 0.287, 0.4109, 0.8865], ["O", "2i", 0.299, 0.311, 0.7024], ["O", "2i", 0.3269, 0.8427, 0.6272], ["O", "2i", 0.3511, 0.6753, 0.4738], ["O", "2i", 0.3797, 0.7828, 0.0238], ["O", "2i", 0.3799, 0.092, 0.0929], ["O", "2i", 0.4093, 0.1442, 0.5287], ["O", "2i", 0.4009, 0.3499, 0.4057], ["O", "2i", 0.4305, 0.562, 0.2495], ["O", "2i", 0.448, 0.9139, 0.2375], ["O", "2i", 0.4889, 0.311, 0.1562]], "relaxed_in": "r²SCAN+rVV10", "starting_structure": "a measured one from the Crystallography Open Database"}, "values": {"stable_charges": null, "transition_levels": null, "formation_energy_with_fermi_level_at_valence_band_top_eV": null, "formation_energy_with_fermi_level_in_mid_gap_eV": null}, "ground_state": {"method": "r²SCAN+rVV10", "program": "our DFT code", "energy_above_hull_meV_per_atom": 0, "magnetic_order": "none"}, "notes_on_the_results": {"notes": ["The band edges are HSE06's, by our DFT code, 6.0 eV apart. Aligned by the mean electrostatic potential, HSE06's valence-band top lies 0.66 eV below r²SCAN+rVV10's, and its conduction-band bottom 0.37 eV above r²SCAN+rVV10's, whose gap is 4.95 eV with the supercell's settings. These values leave out spin–orbit coupling, which narrows the ground state's gap by 0.16 eV. Unless it is said below, a deep level stays put while those edges move, so its depth changes by that edge's shift.", "The defect's levels aren't settled, since at a charge of −1 and −3 the whole cell rearranged. Started from the same rearrangement, the perfect supercell gains nothing that matters in PBEsol, so the rearrangement is the defect's own, and reaches too far for this cell.", "The study goes on without counting those runs of the defect, so none of the numbers below is settled. That leaves no calculated state at a charge of −1 and −3, though one there may be stable. It may lie far lower, so any formation energy below may be far too high, and any charge beyond those that were calculated is a guess. As the Fermi level rises through the gap, the defect's charge goes from +1 to 0, then −2. (+1/0) lies 3.54 eV above the valence-band top and 2.43 eV below the conduction-band bottom. (0/−2) isn't settled: at a charge of −1, a state that holds its hole may be missing. Whatever that state's energy, the charges 0 and −2 cross 3.62 eV above the valence-band top and 2.36 eV below the conduction-band bottom. The charge of 0 may not be stable at all, since the state at a charge of −1 may lie lower. A missing state could only deepen the donor level.", "At a charge of +1, it has 8 O at 2.11 to 2.34 Å, where Sb had 5 O at 2.10 to 2.49 Å, and lies 0.4 Å off the site. At a charge of 0, with one unpaired electron and 75% of the atoms' spin on one S and two O, it has 8 O at 2.07 to 2.42 Å, where Sb had 5 O at 2.10 to 2.49 Å, and lies 0.3 Å off the site, and 2 O atoms have moved 0.8 to 0.9 Å towards the defect's site. At a charge of −2, with one unpaired electron and 77% of the atoms' spin on one Sb, it has 7 O at 2.03 to 2.38 Å, where Sb had 5 O at 2.10 to 2.49 Å, and lies 0.3 Å off the site, and 3 O atoms have moved 1.0 to 1.3 Å off their sites.", "Formation energy, not settled: 1.55 eV with the Fermi level in mid-gap (−1.44 eV at the valence-band top and −2.62 eV at the conduction-band bottom), under the conditions of growth that favour the defect most, with chemical potentials, counted from the elements at 0 K, of −10.87 eV for Zr and −3.20 eV for Sb, in equilibrium with solid SO₃ from the Materials Project, solid SO₂ from the Materials Project and solid Zr(SO₄)₂ from the Materials Project. Where the energy is below zero, the defect would form until it had moved the Fermi level.", "At a charge of 0 the defect can capture a hole from the valence-band top, which frees 3.54 eV. Its luminescence isn't settled, since its levels aren't, so these numbers are only for information. The atoms then move, by 8.7 amu^½ Å in mass-weighted distance, and give 2.39 eV to phonons, so the emission peaks at 1.15 eV. Of that relaxation, 0.19 eV is the correction for the cell's size, mostly for the ions' polarisation beyond it. The motion and its forces are only those within the cell. By the forces that set off that motion, the phonons' mean energy is 52 meV, and so the Huang–Rhys factor is 46. That makes the band 0.83 eV wide at half its height in the cold, and 0.95 eV at 300 K. The two states' parabolas cross 0.14 eV up, which is the classical barrier to capture without light. Any error in HSE06's gap passes into these energies.", "At a charge of −1 and −3 at least one starting structure didn't settle, or rearranged the whole cell, and is left out. Where Zr has a partly filled d or f shell, its levels are less sure, since r²SCAN misplaces such a shell.", "These further numbers aren't settled. States at a charge of −1 and −3 aren't counted, since the whole cell rearranged. If they are counted, then by r²SCAN+rVV10's own states, at +1, 0, −1, −2 and −3, (+1/−1) lies 2.92 eV below the conduction-band bottom, (−1/−3) lies 2.86 eV below the conduction-band bottom and the metastable (−1/−2) lies 1.31 eV below the conduction-band bottom.", "The remaining notes are on the crystal's structure and ground state.", "The ground state's band edges weren't searched for again with spin–orbit coupling, so its gap with that may be too wide."]}, "run_times": {"this_property": ["Our DFT code, r²SCAN single point, 2 runs (58 atoms): 12 s (12 k-points) and 37 s (60 k-points) on 16 vCPUs (AMD EPYC).", "Our DFT code, r²SCAN single point with band energies, 3 runs (58 atoms): from 29 s (30 k-points, bands at 4 k-points) to 54 s (12 k-points, bands at 87 k-points) on 16 vCPUs (AMD EPYC), summing to 2.1 min.", "Our DFT code, HSE06 single point with band energies (58 atoms, 8 k-points, bands at 4 k-points): 6.4 min on 32 vCPUs (AMD EPYC).", "Our DFT code, r²SCAN DFPT Γ-point phonons, permittivity and Born charges with their ground state (58 atoms, 12 k-points, further k-points of its own for the field's response): 4.3 min on 16 vCPUs (AMD EPYC).", "pydefect, finite-size charge corrections, 22 runs: 2 to 4 s each on 4 vCPUs (AMD EPYC), summing to 64 s.", "Its runs, timed or not, include those on the perfect crystal, and any on an element, but not those behind its hull of competing phases."]}}